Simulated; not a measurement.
{"formula": "Sc6Fe2Co", "space_group": "Immm", "property": "electric field gradients and quadrupole couplings", "method": {"name": "r²SCAN", "program": "dft", "known_error": "In our tests on 74 crystals, none a known magnet or with a U, 83 quadrupole couplings lay typically 10% from the measured ones, but small ones can be far off, and in four salts with nearly degenerate d orbitals Fe's Mössbauer splittings were mostly 1.6 to 3 times too large."}, "notes": ["The gradients are for atoms at rest. Vzz is the tensor's principal value of largest size. A coupling is the size of eQVzz/h, for the isotope's tabulated quadrupole moment Q (Stone, IAEA, INDC(NDS)-0833, 2021). A site's number counts its element's sites in the structure's order.", "The gradients are those of the magnetic state, whose order, uneven filling of the orbitals or slight distortion can give a site a gradient or an asymmetry that the structure's symmetry forbids. Where it makes a site's atoms differ, the largest is given. An NQR line leaves out the hyperfine field of that order, which would split it.", "The remaining notes are on the crystal's structure and ground state.", "r²SCAN puts the magnetic metals Cr, Fe and Co too low in energy beside many of their compounds, so one that has been made can seem unstable, most of all where that element is among its competing phases.", "r²SCAN can give a metal moments that are too large, or that the real one lacks, and can choose the wrong order."], "structure": {"cell": {"a": 8.789, "b": 8.751, "c": 9.061}, "sites": [["Sc", "8l", 0, 0.1738, 0.2113], ["Sc", "8m", 0.3271, 0, 0.2552], ["Sc", "8n", 0.312, 0.2659, 0], ["Fe", "4e", 0.1333, 0, 0], ["Fe", "4g", 0, 0.3774, 0], ["Co", "2b", 0, 0.5, 0.5], ["Co", "2c", 0.5, 0.5, 0]], "relaxed_in": "r²SCAN", "starting_structure": "a calculated one from the Alexandria database"}, "values": {"sites": {"Sc1": {"Vzz_1e21_V_per_m2": 1.11, "asymmetry": 0.65, "Vzz_axis": "along a", "isotope": "45Sc", "quadrupole_coupling_size_MHz": 5.92, "highest_NQR_line_MHz": 1.21}, "Sc2": {"Vzz_1e21_V_per_m2": -2.43, "asymmetry": 0.58, "Vzz_axis": "towards a neighbouring Fe", "isotope": "45Sc", "quadrupole_coupling_size_MHz": 12.9, "highest_NQR_line_MHz": 2.67}, "Sc3": {"Vzz_1e21_V_per_m2": 2.87, "asymmetry": 0.69, "Vzz_axis": "along c", "isotope": "45Sc", "quadrupole_coupling_size_MHz": 15.3, "highest_NQR_line_MHz": 3.11}, "Fe1": {"Vzz_1e21_V_per_m2": 5.01, "asymmetry": 0.46}, "Fe2": {"Vzz_1e21_V_per_m2": -0.58, "asymmetry": 0.45}, "Co1": {"Vzz_1e21_V_per_m2": -1.07, "asymmetry": 0.18, "isotope": "59Co", "quadrupole_coupling_size_MHz": 10.9, "highest_NQR_line_MHz": 2.33}, "Co2": {"Vzz_1e21_V_per_m2": -4.66, "asymmetry": 0.5, "isotope": "59Co", "quadrupole_coupling_size_MHz": 47.3, "highest_NQR_line_MHz": 9.88}}}, "ground_state": {"method": "r²SCAN", "program": "dft", "energy_above_hull_meV_per_atom": 112, "magnetic_order": "ferrimagnetic"}, "notes_on_the_results": {"notes": ["At Fe1, Fe2, Co1 and Co2, a coarser mesh of k-points may change the gradient by up to a quarter, or by 0.04 × 10²¹ V/m² where it is small."]}, "run_times": {"this_property": ["r²SCAN single point with electric field gradients, 2 runs (18 atoms, spin-polarised): 3.1 min (256 k-points) and 3.4 min (500 k-points) on 16 vCPUs (Intel Xeon)."]}}